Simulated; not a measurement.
{"material": "amorphous SiO₂/largely crystalline HfO₂ with an oxide layer of In, at 3.6×10¹⁴ cations/cm²", "family": "thinner and thicker dipole layers between amorphous silica and largely crystalline hafnia", "design": {"dopant": "In", "codopant": null, "share": 50, "cations": 4}, "added_cations_1e14_per_cm2": {"In": 3.63}, "method": "Learned potentials made this structure. NEP89 quenched the two films, and PET-MAD relaxed them, and then, with every mass set to 25 u, melted the middle of the stack at 5000 K, held it at 3200 K for 4.5 ps, cooled it to 1400 K in 9 ps and then to 100 K, and relaxed it. r²SCAN at 500 eV (PAW, Γ point, dipole correction) then relaxed it for up to 12 steps, towards 0.12 eV/Å. Atoms tagged 0 stayed where the potentials put them, and those tagged 2 moved as one body. The undoped stacks' and crystalline oxides' values were calculated beforehand in the DFT code, with the same PAW files. A threshold shift is the vacuum step of a blank, which is the same stack with a layer of HfO₂, less this stack's. The blank's layer has as many cations as this one. What HSE06 adds to the blank is taken from a blank with eight. No cell was tested for whether bonds still join the silica to the hafnia.", "check_against_measurements": "At this dose the method failed its check. With La, Al and Y, mean shifts from the blank were 0.165 V off, where predicting no shift gives 0.166, though the three came out in the measured order. From the stack with no layer, which wasn't the check's zero, they were 0.05 V off. The measured values were interpolated or scaled from other doses, and the other elements and quantities are unchecked at this one. No measured shift was compared for In.", "limits": "There is no silicon channel, gate metal or fixed charge, and the layer was put at the interface by hand. The potentials have no explicit long-range electrostatics. PET-MAD's energies favour large dipoles more than r²SCAN's do, so it probably exaggerates differences between layers. The slab's free faces can set its gap. The melt's height is fixed by an assumed volume for each oxide, which the added thickness mostly repeats.", "note": "This is one small glass. Its step scatters from glass to glass by 0.6 to 1.2 V, depending on the layer, so only the mean of many is a prediction. A state's shares are as the DFT code divides it among the atoms, and another division would give other shares.", "zero_of_the_shifts": "The blank only adds HfO₂ to HfO₂, which should shift nothing, yet its vacuum step lies 0.21 ± 0.05 V from that of the stack with no layer, for an unknown cause. So the zero of these shifts is unsure by about that much, and those from the blank were mostly more negative than the measured ones. This layer's mean shift is negative from the blank and positive from the stack with no layer, so the calculation doesn't show which way it moves a threshold.", "threshold_shift_of_all_cells_V": {"mean": -0.152, "standard_error": 0.062, "cells": 127, "mean_from_the_stack_with_no_layer": 0.06}, "r2SCAN": {"vacuum_step_hafnia_less_silica_eV": -0.1, "slab_gap_eV": 2.192, "highest_filled_state_shares": {"O": 0.95, "Si": 0.0, "Hf": 0.05, "In": 0.0}, "lowest_empty_state_shares": {"O": 0.51, "Si": 0.04, "Hf": 0.02, "In": 0.44}, "threshold_shift_V": -1.297, "largest_force_left_eV_per_angstrom": 0.11, "dopants": {"In": {"effective_coordination_number": 4.31, "oxygen_bond_angstrom": 2.091, "share_of_its_oxygens_on_Si": 0.53, "share_of_its_oxygens_on_Hf": 0.79}}, "Si_O_Si_bridges": 41, "oxygens_on_one_Si": 14, "O_O_bonds": 0}, "structure_from_the_learned_potentials": {"cell_angstrom": [10.5, 10.5, 28.0], "elements": "O Si Si Si O O O Si O O O Si Si O Si O Si Si Si O Si O O Si O O O Si Si O O O O O Si O O Si O O Si O O O O Si O O Si O O O O Si O Si O O O Si Si O O Si O O O O O O O O O O O O O O O Hf O O O Hf O O O Hf O O Hf O Hf O O O O Hf O O O Hf O O Hf O O Hf Hf Hf O O O Hf O Hf O O O O O Hf Hf Hf Hf O O O Hf Hf O O Hf O O O Hf Hf Hf O Hf O O O In In In O O O O O In O", "tags": "0011110000011011100100011010011000111010011111001101010011111000110111101221211111121212122121112112222112212112212122121212211112221222112122211111111111", "positions_angstrom": [[3.377, 3.662, 6.041], [4.443, 4.417, 7.025], [7.287, 6.651, 9.168], [2.289, 2.387, 14.066], [7.551, 5.61, 10.401], [0.592, 8.877, 14.432], [4.053, 10.207, 8.49], [3.452, 9.07, 7.487], [10.32, 10.194, 5.855], [0.429, 7.787, 7.138], [9.6, 4.135, 7.353], [5.891, 10.099, 12.243], [5.208, 0.283, 9.441], [0.727, 4.237, 5.398], [2.787, 5.417, 14.903], [5.406, 1.888, 9.428], [1.24, 8.922, 11.218], [1.226, 7.245, 8.487], [0.24, 4.218, 8.471], [2.904, 5.836, 16.506], [5.361, 7.169, 6.97], [0.87, 9.965, 8.31], [9.397, 2.346, 5.364], [9.794, 9.251, 13.479], [0.525, 1.496, 10.168], [4.699, 8.564, 6.583], [1.689, 6.471, 14.327], [9.644, 3.925, 5.766], [10.428, 0.563, 8.985], [2.139, 10.263, 10.971], [9.127, 10.401, 9.64], [4.219, 6.012, 6.902], [7.773, 5.666, 7.997], [6.551, 6.678, 5.978], [1.918, 1.389, 11.026], [2.088, 3.94, 14.645], [9.896, 4.053, 9.838], [0.819, 9.331, 6.81], [3.872, 2.119, 14.222], [2.749, 7.837, 8.325], [1.814, 3.294, 6.244], [8.104, 7.988, 9.638], [1.855, 2.066, 12.503], [6.25, 0.979, 13.036], [6.949, 6.071, 13.297], [1.914, 8.001, 13.937], [6.019, 4.172, 6.633], [0.948, 5.666, 8.583], [7.813, 9.544, 9.894], [6.619, 10.114, 8.987], [9.992, 1.498, 7.732], [10.402, 9.536, 11.994], [1.41, 1.772, 5.834], [4.351, 3.071, 9.868], [2.364, 9.515, 6.359], [7.235, 5.285, 6.488], [2.049, 8.071, 12.335], [3.012, 2.202, 10.19], [0.843, 7.944, 9.973], [8.715, 4.507, 10.882], [7.801, 7.134, 14.198], [4.112, 3.984, 8.55], [5.928, 7.349, 8.498], [10.37, 1.303, 6.15], [7.829, 3.218, 11.359], [9.378, 2.521, 13.566], [1.483, 3.366, 7.842], [7.442, 9.934, 11.484], [4.922, 10.308, 10.971], [9.416, 5.086, 12.213], [4.751, 3.988, 11.107], [8.346, 4.826, 5.371], [8.728, 6.079, 15.002], [3.406, 5.069, 20.818], [10.405, 10.318, 20.815], [8.591, 0.966, 19.005], [6.904, 7.597, 20.628], [8.961, 3.776, 15.654], [7.081, 8.21, 15.191], [3.35, 7.152, 18.117], [5.026, 6.464, 19.034], [0.2, 2.929, 17.212], [9.44, 8.437, 17.01], [10.406, 3.595, 22.204], [3.424, 0.503, 16.665], [8.654, 2.302, 22.575], [8.782, 8.028, 13.263], [1.655, 0.932, 21.098], [3.064, 3.485, 17.965], [5.154, 7.554, 22.584], [3.406, 3.594, 22.201], [1.752, 8.471, 17.723], [5.157, 0.931, 21.098], [3.035, 8.778, 14.811], [1.679, 6.215, 18.996], [6.031, 0.014, 15.553], [3.404, 2.343, 20.615], [5.638, 1.929, 15.069], [5.316, 1.114, 19.045], [1.659, 4.742, 22.635], [3.405, 10.316, 20.812], [8.655, 6.187, 21.115], [1.654, 2.301, 22.569], [9.048, 10.477, 14.244], [8.431, 4.399, 13.805], [8.656, 9.998, 22.632], [10.406, 5.071, 20.822], [6.691, 7.46, 18.435], [10.404, 8.851, 22.211], [9.794, 1.948, 15.486], [1.745, 0.952, 18.952], [5.155, 2.3, 22.57], [10.398, 2.347, 20.617], [8.514, 5.197, 17.089], [5.156, 4.741, 22.634], [10.48, 7.479, 18.367], [10.396, 7.598, 20.629], [8.652, 7.555, 22.59], [1.277, 1.46, 14.941], [6.904, 2.345, 20.616], [4.735, 8.105, 17.046], [8.655, 0.935, 21.101], [6.988, 2.084, 18.303], [5.157, 6.183, 21.112], [6.907, 3.594, 22.203], [6.59, 3.458, 14.05], [7.047, 9.333, 17.906], [10.438, 5.853, 17.191], [5.078, 8.879, 15.234], [3.405, 8.85, 22.207], [6.907, 5.07, 20.82], [1.656, 9.997, 22.629], [8.123, 9.793, 16.385], [5.154, 9.997, 22.63], [1.652, 7.555, 22.582], [8.657, 4.743, 22.636], [10.426, 1.558, 18.54], [3.6, 1.692, 18.227], [6.905, 8.849, 22.21], [7.984, 3.741, 18.312], [1.655, 6.184, 21.112], [6.906, 10.317, 20.815], [3.403, 7.595, 20.627], [8.594, 6.578, 18.922], [5.391, 4.724, 12.83], [1.482, 4.566, 17.587], [8.16, 1.451, 12.348], [6.865, 6.189, 16.973], [4.181, 5.613, 14.164], [10.288, 0.346, 16.843], [5.501, 2.538, 16.921], [5.387, 8.935, 13.183], [1.695, 10.038, 16.268], [7.981, 1.405, 16.431]]}, "structure_after_r2SCAN": {"cell_angstrom": [10.5, 10.5, 28.0], "elements": "O Si Si Si O O O Si O O O Si Si O Si O Si Si Si O Si O O Si O O O Si Si O O O O O Si O O Si O O Si O O O O Si O O Si O O O O Si O Si O O O Si Si O O Si O O O O O O O O O O O O O O O Hf O O O Hf O O O Hf O O Hf O Hf O O O O Hf O O O Hf O O Hf O O Hf Hf Hf O O O Hf O Hf O O O O O Hf Hf Hf Hf O O O Hf Hf O O Hf O O O Hf Hf Hf O Hf O O O In In In O O O O O In O", "tags": "0011110000011011100100011010011000111010011111001101010011111000110111101221211111121212122121112112222112212112212122121212211112221222112122211111111111", "positions_angstrom": [[3.377, 3.662, 6.041], [4.443, 4.417, 7.025], [7.315, 6.656, 9.147], [2.443, 1.897, 14.045], [7.63, 5.662, 10.402], [0.608, 8.278, 14.321], [4.053, 10.207, 8.49], [3.452, 9.07, 7.487], [10.32, 10.194, 5.855], [0.429, 7.787, 7.138], [9.6, 4.135, 7.353], [5.902, 9.854, 12.236], [5.241, 0.219, 9.432], [0.727, 4.237, 5.398], [2.871, 4.914, 14.748], [5.464, 1.822, 9.365], [1.261, 8.742, 11.218], [1.226, 7.245, 8.487], [0.24, 4.218, 8.471], [2.982, 5.25, 16.346], [5.361, 7.169, 6.97], [0.87, 9.965, 8.31], [9.397, 2.346, 5.364], [9.808, 8.789, 13.438], [0.576, 1.416, 10.188], [4.699, 8.564, 6.583], [1.768, 5.902, 14.069], [9.644, 3.925, 5.766], [10.428, 0.563, 8.985], [2.146, 10.073, 10.93], [9.088, 10.491, 9.713], [4.219, 6.012, 6.902], [7.773, 5.666, 7.997], [6.551, 6.678, 5.978], [2.006, 1.204, 10.966], [2.166, 3.419, 14.646], [9.86, 3.971, 9.795], [0.819, 9.331, 6.81], [4.017, 1.612, 14.258], [2.749, 7.837, 8.325], [1.814, 3.294, 6.244], [8.234, 7.976, 9.419], [2.082, 1.818, 12.446], [6.39, 0.734, 12.954], [7.043, 5.634, 13.186], [1.943, 7.462, 13.783], [6.019, 4.172, 6.633], [0.948, 5.666, 8.583], [7.84, 9.47, 9.824], [6.644, 10.06, 8.934], [9.992, 1.498, 7.732], [10.415, 9.268, 12.001], [1.41, 1.772, 5.834], [4.348, 2.954, 9.793], [2.364, 9.515, 6.359], [7.235, 5.285, 6.488], [2.09, 7.764, 12.206], [3.052, 1.998, 10.044], [0.782, 7.885, 9.928], [8.747, 4.508, 10.869], [7.843, 6.667, 14.15], [4.112, 3.984, 8.55], [5.928, 7.349, 8.498], [10.37, 1.303, 6.15], [7.818, 3.246, 11.435], [9.507, 2.009, 13.285], [1.483, 3.366, 7.842], [7.429, 9.632, 11.416], [4.967, 10.201, 10.948], [9.573, 4.931, 12.171], [4.717, 3.809, 11.064], [8.346, 4.826, 5.371], [8.816, 5.599, 14.896], [3.517, 4.113, 20.569], [10.516, 9.362, 20.566], [8.717, 0.101, 18.738], [7.016, 6.64, 20.378], [9.164, 3.19, 15.403], [7.079, 7.708, 15.135], [3.458, 6.401, 18.06], [5.147, 5.557, 18.796], [0.239, 2.251, 17.026], [9.548, 7.794, 16.939], [10.517, 2.639, 21.954], [3.676, -0.481, 16.455], [8.765, 1.346, 22.326], [8.773, 7.604, 13.18], [1.766, -0.024, 20.848], [3.056, 2.598, 17.682], [5.266, 6.598, 22.334], [3.517, 2.638, 21.951], [1.851, 7.726, 17.681], [5.268, -0.025, 20.848], [3.052, 8.125, 14.74], [1.788, 5.343, 18.775], [6.209, -0.423, 15.489], [3.515, 1.387, 20.365], [5.846, 1.481, 15.013], [5.429, 0.224, 18.808], [1.77, 3.786, 22.385], [3.516, 9.36, 20.562], [8.766, 5.231, 20.865], [1.766, 1.345, 22.319], [9.112, 9.973, 14.271], [8.593, 3.969, 13.653], [8.767, 9.042, 22.382], [10.517, 4.115, 20.573], [6.741, 6.667, 18.181], [10.515, 7.895, 21.961], [9.886, 1.309, 15.238], [1.84, 0.099, 18.656], [5.266, 1.344, 22.32], [10.509, 1.391, 20.367], [8.627, 4.456, 16.937], [5.267, 3.784, 22.384], [10.581, 6.698, 18.178], [10.507, 6.642, 20.379], [8.764, 6.599, 22.34], [1.412, 0.902, 14.794], [7.015, 1.388, 20.366], [4.836, 7.404, 16.999], [8.766, -0.022, 20.851], [7.108, 1.342, 18.168], [5.269, 5.227, 20.862], [7.018, 2.638, 21.953], [6.747, 3.071, 14.071], [7.089, 8.58, 17.751], [10.554, 5.159, 16.923], [5.019, 8.555, 15.343], [3.516, 7.894, 21.957], [7.018, 4.114, 20.57], [1.768, 9.041, 22.379], [8.239, 9.191, 16.351], [5.265, 9.04, 22.38], [1.764, 6.599, 22.332], [8.768, 3.786, 22.386], [10.53, 0.841, 18.305], [3.736, 0.87, 18.011], [7.017, 7.893, 21.96], [8.153, 2.978, 18.176], [1.767, 5.228, 20.862], [7.017, 9.36, 20.566], [3.514, 6.638, 20.377], [8.694, 5.759, 18.682], [5.567, 4.258, 12.788], [1.599, 3.826, 17.223], [8.178, 1.239, 12.007], [6.953, 5.397, 16.736], [4.253, 5.102, 14.022], [10.4, -0.324, 16.604], [5.562, 1.903, 16.904], [5.331, 8.759, 13.207], [1.75, 9.265, 16.235], [8.121, 0.865, 16.314]]}, "run_times": ["melt and quench of 2 cells with the learned potential PET-MAD, 64 runs (154 atoms): 1,990 to 5,156 s each on 4 vCPUs (AMD EPYC, Intel Xeon).", "r²SCAN relaxation, 127 runs (154 atoms): 94 to 569 s each on 16 vCPUs (AMD EPYC, Intel Xeon).", "HSE06 single point, 4 runs (154 atoms): 332 to 412 s each on 16 vCPUs (AMD EPYC)."]}